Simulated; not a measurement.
{"formula": "NaSb(CO3)(SO4)", "space_group": "P2_1", "property": "Mössbauer parameters", "of": {"nucleus": "121Sb"}, "method": {"name": "r²SCAN", "program": "dft", "known_error": "In our tests its isomer shifts missed 16 measured ones by 0.5 mm/s on average, and its quadrupole couplings missed 83 measured ones of various elements, three of them Sb's, by 10% in the median."}, "notes": ["The parameters are for atoms at rest. Velocities are for the γ ray of 37.13 keV. The coupling is eQVzz, for the ground level's tabulated quadrupole moment Q of −543 mb (Stone, IAEA, INDC(NDS)-0833, 2021).", "The isomer shift is against InSb, from the density at the nucleus by a straight line that is fitted to the measured shifts of 16 sites. In our tests that line put InSb itself at +0.47 mm/s, and not at zero. How well it ranks similar crystals hasn't been tested.", "Spin–orbit coupling is left out, which can move the gradients at and beside Sb. In our tests it moved some heavy elements' by next to nothing, and Bi's in Bi₂Se₃ by over half.", "The remaining notes are on the crystal's structure and ground state.", "The gap in r²SCAN is typically 20 to 30% too narrow, by our tests."], "caution": "The crystal's structure or ground state is in some doubt; see the notes after the results.", "structure": {"cell": {"a": 5.604, "b": 6.687, "c": 9.663, "beta": 93.06}, "sites": [["Na", "2a", 0.268, 0, 0.1909], ["Sb", "2a", 0.1915, 0.7585, 0.63], ["C", "2a", 0.2181, 0.7605, 0.8927], ["S", "2a", 0.2471, 0.278, 0.6051], ["O", "2a", 0.0174, 0.7681, 0.8091], ["O", "2a", 0.0797, 0.4349, 0.656], ["O", "2a", 0.2047, 0.2634, 0.4507], ["O", "2a", 0.1753, 0.0888, 0.6713], ["O", "2a", 0.2209, 0.7817, 0.0171], ["O", "2a", 0.406, 0.729, 0.8178], ["O", "2a", 0.5072, 0.8334, 0.361]], "relaxed_in": "r²SCAN", "starting_structure": "a calculated one from the Materials Project"}, "values": {"sites": {"Sb": {"isomer_shift_mm_per_s": -6.68, "quadrupole_coupling_mm_per_s": 17.88, "Vzz_1e21_V_per_m2": -40.8, "asymmetry": 0.36, "Vzz_axis": "towards a neighbouring O"}}}, "ground_state": {"method": "r²SCAN", "program": "dft", "energy_above_hull_meV_per_atom": 54, "magnetic_order": "none"}, "notes_on_the_results": {"notes": ["By Löwdin's projections, Sb's valence shell holds 1.79 s and 1.69 p electrons, of which the p orbital along the axis of Vzz holds 0.73 electrons, and the two across it 0.48 each on average. These counts move charge from anions to cations, so they compare only between sites with like neighbours, and to about 0.03 electron. In our tests such counts followed large changes of a gradient, but not always those of about 10%. In a few test crystals an s electron was worth about −19 mm/s of shift, and a p electron +1.", "The remaining notes are on the crystal's structure and ground state.", "The crystal's relaxation moved far from the starting structure."]}, "run_times": {"this_property": ["r²SCAN single point with electric field gradients (22 atoms, 120 k-points): 13 s on 16 vCPUs (Intel Xeon).", "r²SCAN single point (22 atoms, 120 k-points): 25 s on 16 vCPUs (Intel Xeon).", "Together these used 10 vCPU-minutes."]}}